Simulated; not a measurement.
{"formula": "TiO2", "space_group": "P4_2/mnm", "property": "an insulator's onset of absorption, refractive index and limiting solar efficiency", "method": {"name": "an absorption spectrum, starting from the crystal as relaxed in r²SCAN", "program": "dft", "settings": {"gap": "own", "wavelength": 589, "thickness": 500}, "run_in": "r²SCAN", "by_quantity": ["optical gap: r²SCAN with independent particles and r²SCAN's gap, where absorption reaches 1 per μm", "birefringence: r²SCAN with independent particles and r²SCAN's gap, at 589 nm; in size", "birefringence: r²SCAN with independent particles and r²SCAN's gap, at long wavelengths; in size", "electronic permittivity: r²SCAN with independent particles and r²SCAN's gap; a mean over directions", "refractive index: r²SCAN with independent particles and r²SCAN's gap, at 589 nm; a mean over directions", "refractive index: r²SCAN with independent particles and r²SCAN's gap, at long wavelengths; a mean over directions"], "in_general": "Direct transitions are summed as independent particles, usually on r²SCAN's bands, and all are moved by one shift, to the chosen method's least direct gap. Excitons, local fields, phonons and spin–orbit coupling are left out. Abbe numbers are typically a quarter too high, and absorption near the edge is often only half the measured. The DFT code gives the shifted dielectric function and the gap's transitions, from few k-points, since it interpolates by k·p theory. Our own scripts work out the absorption, indices, Kane energy and a film's limiting efficiency under NREL's ASTM G173 spectrum."}, "values": {"photon_energy_at_which_absorption_reaches_1_per_μm_in_eV": "2.75 (0.53 eV above the gap)", "height_of_the_onset_of_absorption_above_the_band_gap_in_eV": 0.53, "Kane_energy_of_the_transition_across_the_least_direct_gap_in_eV": 0.0, "spread_of_the_onset_of_absorption_between_polarisations_in_eV": 0.03, "absorption_coefficient_at_589_nm_in_per_μm": 0, "limiting_solar_efficiency_of_a_film_500_nm_thick_in_%": 7.6, "refractive_index_at_589_nm": 2.92, "refractive_index_at_589_nm_if_that_lies_below_the_direct_gap": 2.92, "long-wave_refractive_index_by_independent_particles": 2.65, "electronic_permittivity_by_independent_particles": 7.01, "birefringence_at_589_nm": 0.248, "birefringence_at_589_nm_if_that_lies_below_the_direct_gap": 0.248, "long-wave_birefringence_by_independent_particles": 0.211, "Abbe_number": null}, "structure": {"cell": {"a": 4.597, "c": 2.953}, "sites": [["Ti", "2a", 0, 0, 0], ["O", "4f", 0.3046, 0.3046, 0]], "relaxed_in": "r²SCAN", "starting_structure": "a measured one from the Crystallography Open Database"}, "notes_on_the_results": {"notes": ["Optical spectrum by independent particles, in the DFT code with r²SCAN, without excitons, local fields, phonons or spin–orbit coupling. The least direct gap is the same as in r²SCAN, 2.22 eV. That is also its band gap.", "The transition across r²SCAN's least direct gap, at Γ, is forbidden or nearly so: its Kane energy 2|p|²/m is under 0.01 eV. The first one at that point whose mean Kane energy is 1 eV or more lies 0.77 eV higher.", "Averaged over polarisations, absorption reaches 1 per μm (10⁴ cm⁻¹) at 2.75 eV, which is 0.53 eV above the band gap of 2.22 eV, and 10 per μm at 3.07 eV. At 589 nm (2.10 eV) there is none. Direct absorption that is under 1 per μm, but can still matter in a thick piece, begins at the least direct gap of 2.22 eV.", "The polarisations' onsets lie close together: their spread, from where one reaches 1 per μm to where all do, is 0.03 eV.", "Up to 9 eV, the mean ε₂ has peaks of 10 at 3.4 eV, 10 at 3.8 eV, 8.8 at 4.9 eV and 9.9 at 7.9 eV.", "With the ions held, the mean permittivity is 7.01 in the static limit, for a long-wave index of 2.65 and a birefringence of 0.211. At 589 nm the mean refractive index is 2.92 (2.84 across c and 3.08 along c), with a birefringence of 0.248. The mean index rises by 0.3020 from 656 to 486 nm, for an Abbe number of 6.4, which doesn't count, since the crystal absorbs at or near those wavelengths.", "Sunlight (AM1.5G) offers 10.3 mA/cm² above the band gap of 2.22 eV, of which a film 500 nm thick on a mirror, with no reflection at its front, absorbs 4.4. With only the radiative loss of a perfect absorber with that gap, the film's efficiency would be 7.6%."]}, "run_times": {"this_calculation": ["r²SCAN single point with independent-particle optics, 2 runs (6 atoms, 250 k-points): 4 s (1 k-point for the optics, 19 empty bands) and 13 s (26 empty bands) on 4 vCPUs."]}}